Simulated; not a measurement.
{"formula": "In9GaBi2", "space_group": "P4/mmm", "property": "plasma frequency and Fermi velocity", "method": {"name": "r²SCAN", "program": "The DFT code and BoltzTraP2 26.3.1", "known_error": "In our tests on 28 metals, its plasma frequencies missed the measured ones by 13% in the median and were mostly too high, most of all in the magnets Fe and FeSn, at 1.7 and 2.6 times the measured."}, "notes": ["BoltzTraP2 interpolated the bands from 7790 irreducible k-points. The sums over the Fermi surface are at 300 K, without spin–orbit coupling. The plasma frequency is Drude's, unscreened. All electrons are taken to have one mean free path λ, which isn't calculated. Correlations that make electrons heavier are left out."], "structure": {"cell": {"a": 4.948, "c": 13.224}, "sites": [["In", "1a", 0, 0, 0], ["In", "2e", 0, 0.5, 0.5], ["In", "2g", 0, 0, 0.3291], ["In", "4i", 0, 0.5, 0.1538], ["Ga", "1c", 0.5, 0.5, 0], ["Bi", "2h", 0.5, 0.5, 0.3232]], "relaxed_in": "r²SCAN", "starting_structure": "a calculated one from the Alexandria database"}, "values": {"plasma_frequency_eV": 6.64, "rms_fermi_velocity_1e5_m_per_s": 10.3, "resistivity_times_mean_free_path_1e-16_ohm_m2": 12.4, "lowest_plasma_frequency_eV": 6.43, "highest_plasma_frequency_eV": 7.05, "resistivity_times_mean_free_path_along_best_axis_1e-16_ohm_m2": 11.8, "resistivity_times_mean_free_path_along_worst_axis_1e-16_ohm_m2": 12.7}, "ground_state": {"method": "r²SCAN", "program": "dft", "energy_above_hull_meV_per_atom": 90, "magnetic_order": "none"}, "notes_on_the_results": {"notes": ["The plasma frequency is 6.43 eV in the ab plane and 7.05 along c, with a root mean square of 6.64. On their own k-mesh, these sums have 0.43 states per eV and atom at the Fermi level.", "The resistivity times λ is 12.7 × 10⁻¹⁶ Ω m² in the ab plane and 11.8 along c, with a harmonic mean of 12.4."]}, "run_times": {"this_property": ["r²SCAN single point with band energies (12 atoms, 128 k-points, bands at 40 k-points): 23 s on 4 vCPUs (AMD EPYC).", "r²SCAN single point with band energies, 16 runs (12 atoms, 128 k-points): from 13 s (bands at 84 k-points) to 94 s (bands at 1,948 k-points) on 16 vCPUs (AMD EPYC), summing to 12 min.", "BoltzTraP2, band interpolation and Boltzmann transport, 6 runs (12 atoms, 7 bands): from 7 s (40 irreducible k-points) to 82 s (2,842 irreducible k-points) on 4 vCPUs (AMD EPYC), summing to 2.3 min.", "BoltzTraP2, band interpolation and Boltzmann transport (12 atoms, 7 bands, 7,790 irreducible k-points): 4.4 min on 32 vCPUs (Intel Xeon).", "Together these used 5.6 vCPU-hours."]}}